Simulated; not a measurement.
{"formula": "Ag7Zr6F31", "space_group": "R-3", "property": "Bader charges", "method": {"name": "r²SCAN, with Bader's analysis of the density", "program": "our DFT code", "known_error": "In our tests on over 100 crystals, our DFT code's and VASP's mean charges of an element differed by 0.01 e in the median, and by about 0.3 e at most, in perchlorates, where our DFT code's match a calculation with all the electrons."}, "notes": ["Sites are numbered by element in the order of the structure's list, and are given only where an element's atoms differ by 0.05 e or more.", "A Bader charge is not an oxidation state: in a salt it's usually smaller, and in an alloy it also counts how the atoms share the space.", "Our own script averages the atoms' charges, and gives any maximum of the density on a bond between two like atoms of a non-metal or metalloid to those atoms.", "The remaining notes are on the crystal's structure and ground state.", "r²SCAN puts Cu's and Ag's filled d levels too high, so such a compound's gap is typically 1 to 2 eV too narrow, and can close."], "values": {"mean_charges_e": {"Ag": 0.83, "Zr": 2.91, "F": -0.75}, "charges_of_unlike_sites_e": {"F1": -0.82, "F2": -0.76, "F3": -0.75, "F4": -0.74, "F5": -0.76, "F6": -0.74}, "mean_basin_volumes_Å3": {"Ag": 18.4, "Zr": 9.3, "F": 11.7}}, "structure": {"cell": {"a": 13.959, "c": 9.751}, "sites": [["Ag", "3a", 0, 0, 0], ["Ag", "18f", 0.0287, 0.4453, 0.6568], ["Zr", "18f", 0.0541, 0.8661, 0.3292], ["F", "3b", 0, 0, 0.5], ["F", "18f", 0.0229, 0.4475, 0.9261], ["F", "18f", 0.0363, 0.9108, 0.7174], ["F", "18f", 0.0413, 0.429, 0.4032], ["F", "18f", 0.048, 0.2104, 0.4976], ["F", "18f", 0.0547, 0.8752, 0.1175]], "relaxed_in": "r²SCAN", "starting_structure": "a measured one from the Crystallography Open Database"}, "ground_state": {"method": "r²SCAN", "program": "our DFT code", "energy_above_hull_meV_per_atom": 0, "magnetic_order": "none"}, "run_times": {"this_property": ["Our DFT code, r²SCAN single point with Bader charges (44 atoms, 80 k-points): 21 s on 16 vCPUs (AMD EPYC)."]}}